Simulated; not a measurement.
{"formula": "NiI2", "space_group": "R-3m", "property": "relaxed structure and ground state", "method": {"name": "r²SCAN0", "program": "dft", "in_general": "The crystal is relaxed with density functional theory in a plane-wave PAW code, using r²SCAN0, a hybrid of r²SCAN with a quarter of exact exchange, with spin. DFT starts from a learned potential's guess (PET-MAD or PET-OMat) where that lies near the starting structure, and from the starting structure too where the guess goes far. A few collinear magnetic orders are tried wherever a moment survives, and the relaxation keeps the starting symmetry unless such an order lowers it. All this is at 0 K, for perfectly ordered crystals, without zero-point energy, spin–orbit coupling, a Hubbard U or long-range dispersion forces. Here r²SCAN relaxes each crystal first and searches its magnetic orders. r²SCAN0 then relaxes it again on a coarser k-mesh, and its energy is corrected to the usual mesh by the change that r²SCAN shows between the two. In HSE06, where we tested it, that leaves an error of about 2 meV per atom in an insulator, and up to 20 in a metal. Where both functionals give a crystal no moments and a gap of over 0.15 eV, and r²SCAN shows that the coarser mesh displaces its structure, that is corrected in the same way.", "caveats": ["Elemental Ni's magnetic order and energy are in doubt, since its d orbitals have several states. In our tests in HSE06, a ferromagnet of lower symmetry lay 0.05 eV per atom below the cubic one that was compared.", "Spin–orbit coupling, which is left out, may narrow this gap. In our tests on 207 iodides, pooled over methods from PBE and r²SCAN to hybrids and G₀W₀, it took 0.2 eV off the gap in the median, and up to 0.5."]}, "notes": ["Elemental Ni's magnetic order and energy are in doubt, since its d orbitals have several states. In our tests in HSE06, a ferromagnet of lower symmetry lay 0.05 eV per atom below the cubic one that was compared."], "structure": {"cell": {"a": 3.977, "c": 20.929}, "sites": [["Ni", "3a", 0, 0, 0], ["I", "6c", 0, 0, 0.2591]], "relaxed_in": "r²SCAN0", "starting_structure": "a calculated one from the Materials Project", "before_relaxation": {"space_group": "R-3m", "cell": {"a": 3.955, "c": 21.024}, "sites": [["Ni", "3a", 0, 0, 0], ["I", "6c", 0, 0, 0.2605]]}}, "values": {"volume_Å3_per_atom": 31.85, "density_g_per_cm3": 5.43, "formation_energy_eV_per_atom": -0.796, "band_gap_eV": 3.85, "least_direct_gap_eV": 3.98, "magnetic_order": "antiferromagnetic", "net_spin_moment_μB_per_formula_unit": 0.0, "largest_atomic_spin_moment_μB": 1.64}, "notes_on_the_results": {"notes": ["Relaxed NiI₂: space group R-3m, 3 atoms in the primitive cell, 31.85 Å³ per atom, 5.43 g/cm³", "Neighbours: Ni has 6 I at 2.77 Å [NiI₆ octahedron]. I has 3 Ni at 2.77 Å. The shortest Ni–Ni distance is 3.98 Å.", "The strongest bonds, judged by their lengths, form layers, and the shortest contact between those is I–I at 4.50 Å.", "Formation energy: −0.796 eV per atom, from fcc Ni (space group Fm-3m, antiferromagnetic in the lowest state that our search found in r²SCAN0, unlike the real metal) and solid I₂ (space group Cmce).", "Magnetism: antiferromagnetic, with no net moment. Spins are parallel out to 6.89 Å, and opposed in all of the Ni–Ni pairs at 7.34 Å and in none at 7.95 Å. The spins form alternating (001) layers, 7.0 Å apart. The moments within atomic spheres, whose radii are about 0.4 of each atom's shortest bond and so grow with it, are Ni ±1.64, I ±0.13 μB. r²SCAN searched the magnetic orders from six collinear starts, and its best with opposed spins was then relaxed in r²SCAN0, as were parallel spins. In r²SCAN0 it lies 1.2 meV per Ni below them. In r²SCAN itself, the best order with opposed spins lies 5.2 meV per Ni below parallel spins.", "r²SCAN had relaxed the crystal to 31.09 Å³ per atom.", "Band gap (r²SCAN0): 3.85 eV, indirect. The least direct gap is 3.98 eV. That is in the zone of the magnetic cell, which is twice as large as the crystal's primitive cell and folds its bands. Spin–orbit coupling, which is left out, may narrow this gap. In our tests on 207 iodides, pooled over methods from PBE and r²SCAN to hybrids and G₀W₀, it took 0.2 eV off the gap in the median, and up to 0.5. On this structure r²SCAN's gap is 1.20 eV, and its least direct gap is 1.39 eV."]}, "run_times": {"this_calculation": ["r²SCAN single point, 13 runs: from 4 s (3 atoms, 64 k-points, spin-polarised, light settings) to 52 s (6 atoms, 64 k-points, spin-polarised, light settings) on 4 vCPUs, summing to 3.2 min.", "r²SCAN relaxation, 3 runs (3 atoms, spin-polarised): from 28 s (500 k-points, 2 steps) to 45 s (100 k-points, 12 steps) on 4 vCPUs (Intel Xeon), summing to 1.8 min.", "r²SCAN relaxation (6 atoms, 256 k-points, spin-polarised, 8 steps): 79 s on 16 vCPUs (Intel Xeon).", "r²SCAN0 single point, 4 runs (spin-polarised): from 54 s (3 atoms, 98 k-points) to 83 s (6 atoms, 49 k-points) on 16 vCPUs (AMD EPYC), summing to 4.7 min.", "PBEsol+U single point, 2 runs (spin-polarised): 3 s (6 atoms, 16 k-points) and 4 s (3 atoms, 32 k-points) on 4 vCPUs.", "r²SCAN0 relaxation, 2 runs (spin-polarised, 6 steps): 5.2 min (3 atoms, 98 k-points) and 5.8 min (6 atoms, 49 k-points) on 16 vCPUs.", "r²SCAN single point with band energies, 4 runs (6 atoms, 200 k-points, spin-polarised): from 14 s (bands at 12 k-points) to 32 s (bands at 31 k-points) on 4 vCPUs (AMD EPYC), summing to 81 s.", "r²SCAN0 single point with band energies (6 atoms, 49 k-points, bands at 5 k-points, spin-polarised): 1.9 min on 16 vCPUs (AMD EPYC).", "Together these used 5.4 vCPU-hours."]}}